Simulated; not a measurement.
{"formula": "Hf2Pd", "space_group": "I4/mmm", "property": "surface energy and work function", "of": {"face": "(1 0 1)", "termination": "half a plane of Pd, with Hf at 1.07 Å beneath it as cut"}, "method": {"name": "r²SCAN on a slab", "program": "dft", "known_error": "In our r²SCAN tests, work functions were 0.2 eV too low on average and up to 0.7 (37 faces of 16 crystals), and five elements' mean surface energies within 21% of measurement; compounds' are untested."}, "notes": ["The surface stress is rough: in our test on one face of a metal, it went from 0.8 to 1.9 N/m with the mesh and the thickness.", "The cut leaves half of one plane on each side, and a face that ends in a whole plane can have very different values.", "The cut breaks 21.6 Hf–Hf (3.05 to 3.27 Å), 21.6 Hf–Pd (2.88 Å) and 10.8 Pd–Pd (3.27 Å) bonds per nm², for the two new faces together.", "The slab is bare and stoichiometric. A learned potential (PET-OMat) chose its cut and starting positions, from which r²SCAN relaxed it. A reconstruction may have been missed, and no other thickness was tried.", "The values leave out spin–orbit coupling."], "values": {"surface_energy_J_per_m2": 2.11, "work_function_eV": 4.01, "tensile_surface_stress_averaged_over_directions_N_per_m": 1.5, "outer_atoms_move_out_from_slab_middle_A": {"Pd": -0.2}}, "structure": {"cell": {"a": 3.268, "c": 10.824}, "sites": [["Hf", "4e", 0, 0, 0.3419], ["Pd", "2a", 0, 0, 0]], "relaxed_in": "r²SCAN", "starting_structure": "a measured one from the Crystallography Open Database", "slab": {"atoms": 30, "thickness_A": 15.6, "surface_cell": {"a": 5.88, "b": 6.54, "gamma": 73.9}}}, "ground_state": {"method": "r²SCAN", "program": "dft", "energy_above_hull_meV_per_atom": 0, "magnetic_order": "none"}, "notes_on_the_results": {"notes": ["Another cut of this face gives 2.15 J/m², as the mean of its two sides."]}, "run_times": {"this_property": ["The learned potential PET-OMat, first guess at the structure, which DFT may not use (3 atoms): 8 s on 4 vCPUs (Intel Xeon).", "The learned potential PET-OMat, screening and relaxations of candidate slabs, 3 runs (at most 112 atoms): from 31 s (1 face) to 96 s (13 faces) on 16 vCPUs (AMD EPYC), summing to 2.9 min.", "r²SCAN relaxation in a fixed cell, 5 runs (cell with vacuum): from 17 s (9 atoms, 144 k-points, 5 steps) to 1.9 min (30 atoms, 42 k-points, 5 steps) on 16 vCPUs (AMD EPYC), summing to 4.8 min.", "r²SCAN single point, 6 runs: from 11 s (6 atoms, 12×12×12 k-mesh) to 1.8 min (21 atoms, 136 k-points, cell with vacuum) on 16 vCPUs (AMD EPYC), summing to 6.0 min.", "r²SCAN single point, 4 runs: from 30 s (3 atoms, 3,468 k-points) to 87 s (3 atoms, 3,570 k-points) on 4 vCPUs (AMD EPYC), summing to 3.5 min.", "Together these used 3.9 vCPU-hours.", "These runs were for 5 cuts of its faces together."]}}